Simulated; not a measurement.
{"formula": "MgBeSi2P4", "space_group": "I-4", "property": "point defect", "of": {"defect": "C on P's site"}, "method": {"name": "r²SCAN supercell at one k-point, searched from several starting structures in PBEsol, corrected for its size, and set against HSE06's band edges", "program": "VASP 6.6.1, with our DFT code for the band edges and the permittivity, and pydefect 0.10.1 for the correction", "known_error": "Twenty-four acceptors' levels were 0.26 eV from measured ones on average, and mostly too deep, and localised holes were up to 0.8 eV too deep; formation energies were 0.5 eV off for Schottky and Frenkel pairs, nearly all in halides, and a like calculation of neutral oxygen vacancies was 0.8 eV off."}, "notes": ["Charges from +1 to −1 were calculated, in a supercell of 48 atoms whose images lie 10.0 Å apart. There, at one mean-value k-point, away from Γ, VASP relaxed nine defect structures with PBEsol, and then, with r²SCAN, the best at each charge that the defect held. A relaxation stops, often at its first step in the second functional, once it is predicted to gain under 4 meV more in the first or 8 meV in the second, and that gain is counted. One that runs out of steps may have up to 50 meV left. The size correction (after Kumagai and Oba) uses a static permittivity of 10.1 to 10.4 by axis.", "Only the nearest neighbours are listed, so longer bonds may be left out.", "The remaining notes are on the crystal's structure and ground state.", "The gap in r²SCAN is typically 20 to 30% too narrow, by our tests."], "caution": "Some of these results are doubtful; see the notes after them.", "values": {"host_band_gap_eV": 1.98, "stable_charges": [0, -1], "further_charges_may_be_stable": true, "transition_levels": [{"charges": "0/-1", "above_valence_band_eV": 0.26, "below_conduction_band_eV": 1.71}], "formation_energy_with_fermi_level_at_valence_band_top_eV": {"+1": 2.79, "0": 2.77, "-1": 3.03}, "formation_energy_with_fermi_level_in_mid_gap_eV": 2.05, "growth_for_these_energies": {"favours_the_defect": "most", "chemical_potentials_from_elements_at_0_K_eV": {"C": -0.11, "P": -0.19}, "in_equilibrium_with": ["the phases into which the crystal would decompose, in its place", "solid MgSiP₂ from the Materials Project", "solid SiC from the Materials Project", "solid Mg₃P₂ from the Materials Project", "solid MgP₄ from the Materials Project"]}, "unpaired_electrons": {"0": 1, "-1": 0}}, "structure": {"cell": {"a": 5.368, "c": 10.417}, "sites": [["Mg", "2a", 0, 0, 0], ["Be", "2c", 0, 0.5, 0.25], ["Si", "2b", 0, 0, 0.5], ["Si", "2d", 0, 0.5, 0.75], ["P", "8g", 0.2288, 0.2354, 0.3657]], "relaxed_in": "r²SCAN", "starting_structure": "a calculated one from the Open Quantum Materials Database"}, "ground_state": {"method": "r²SCAN", "program": "our DFT code", "energy_above_hull_meV_per_atom": 54, "magnetic_order": "none"}, "notes_on_the_results": {"notes": ["Aligned by the mean electrostatic potential, HSE06's valence-band top lies 0.33 eV below r²SCAN's, and its conduction-band bottom 0.07 eV above r²SCAN's, whose gap is 1.58 eV with the supercell's settings. Unless it is said below, a deep level stays put while those edges move, so its depth changes by that edge's shift.", "At the level (0/−1) the hole is localised on a single C (one with 1 Be, 1 Mg and 2 Si neighbours), though it is at the point of spreading. Its energy is taken from the orbital that it empties, in the distorted cell with that orbital filled, since r²SCAN would spread it out, and moves with the valence-band top from r²SCAN to HSE06. In our tests holes that spread this far over their neighbours came out 0.2 to 0.3 eV too deep in a cell of the usual size. So this acceptor may really be shallow. It isn't known whether the defect can turn positive, since no starting structure put a second hole into the first one's distortion.", "At a charge of −1, it has 2 Si at 1.86 Å, 1 Be at 1.87 Å and 1 Mg at 2.18 Å, where P had 1 Be at 2.23 Å, 2 Si at 2.26 Å and 1 Mg at 2.47 Å. At a charge of 0 the defect has the localised hole. 41% of its orbital is on one C, with 16% on one P nearby. The C's 2 bonds to Si, of 1.86 Å, lengthen by between 0.03 and 0.07 Å, its bond to Be, of 1.87 Å, lengthens by 0.10 Å, and its bond to Mg, of 2.18 Å, lengthens by 0.17 Å.", "At a charge of +1 it or the atoms near it can rearrange, but the best such structure that was found misses being stable by 0.02 eV where it comes nearest: it has 2 Si at 1.97 to 2.01 Å, 1 P at 2.02 Å and 1 Be at 2.04 Å, where P had 1 Be at 2.23 Å, 2 Si at 2.26 Å and 1 Mg at 2.47 Å (of which 1 Mg is now 2.71 Å away), and lies 0.7 Å off the site, and one P atom has moved 0.9 Å towards the defect's site.", "These energies put the crystal 54 meV per atom above its competing phases of other formulas, so it is taken as level with them, which narrows the chemical potentials' range or fixes them.", "The following capture's numbers are only for information, and aren't settled, since the carrier is loosely trapped, and in GaN such a one's emission came out 0.8 eV too low. At a charge of 0 the defect can capture an electron from the conduction-band bottom, which frees 1.71 eV. The atoms then move, by 1.6 amu^½ Å in mass-weighted distance, and give 0.51 eV to phonons, so the emission peaks at 1.20 eV. Of that relaxation, 0.07 eV is the correction for the cell's size, mostly for the ions' polarisation beyond it. The motion and its forces are only those within the cell. By the forces that set off that motion, the phonons' mean energy is 51 meV, and so the Huang–Rhys factor is 10. That makes the band 0.38 eV wide at half its height in the cold, and 0.44 eV at 300 K. The two states' parabolas cross 0.70 eV up, which is the classical barrier to capture without light. Any error in HSE06's gap passes into these energies.", "No growth is in equilibrium with so unstable a crystal. Its own atoms' chemical potentials are on average 0.05 eV higher than those that are used, and one element's may be many times that, which would shift the formation energies, but not the levels."]}, "run_times": {"this_property": ["Our DFT code, r²SCAN single point (8 atoms, 75 k-points): 4 s on 4 vCPUs (Intel Xeon 6975P-C).", "Our DFT code, HSE06 single point with band energies (8 atoms, 75 k-points, bands at 4 k-points): 44 s on 16 vCPUs (Intel Xeon).", "Our DFT code, r²SCAN single point with band energies (8 atoms, 128 k-points, bands at 4 k-points): 4 s on 4 vCPUs (AMD EPYC 9R45).", "Our DFT code, r²SCAN DFPT Γ-point phonons, permittivity and Born charges with their ground state (8 atoms, 5×5×5 k-mesh, further k-points of its own for the field's response): 52 s on 4 vCPUs (Intel Xeon 6975P-C).", "pydefect, finite-size charge corrections, 11 runs: 2 to 4 s each on 4 vCPUs, summing to 27 s.", "Its runs, timed or not, include those on the perfect crystal, and any on an element, but not those behind its hull of competing phases."]}}